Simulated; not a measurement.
{"formula": "CePN3", "space_group": "Cmcm", "property": "relaxed structure and formation energy", "method": {"name": "r²SCAN", "program": "dft", "known_error": "On compounds other than oxides and halides in our tests, it missed measured formation enthalpies by 0.06 eV per atom and volumes by 1.6% on average. Its competing phases and elements may have used any of our builds. Put on one zero, their energies agreed within 0.13 meV per atom in nine of ten, but about one magnetic run in fifty ended in another state."}, "notes": ["A learned potential took the relaxation's first steps, and DFT finished it. No distortion of lower symmetry was looked for, except any that an order of spins or orbitals brings, so the crystal may be unstable against one.", "The hull is built from a list of measured and predicted phases of these elements, in the same method. Most of those were relaxed by a learned potential and then loosely by DFT, which in a few left the potential's cell as it was.", "A label such as Ce1 counts that element's sites, in the structure's order.", "The formation energy is relative to fcc Ce, black P (measured enthalpies usually start from red P or else from white P, which lies higher) and N₂ molecules.", "Our list of phases has no other structure of this formula, so none was compared.", "The gap in r²SCAN is typically 20 to 30% too narrow, by our tests."], "structure": {"cell": {"a": 11.948, "b": 6.876, "c": 9.627}, "sites": [["Ce", "4a", 0, 0, 0], ["Ce", "8e", 0.3278, 0, 0], ["P", "4c", 0, 0.4132, 0.25], ["P", "8g", 0.1251, 0.79, 0.25], ["N", "4c", 0, 0.8914, 0.25], ["N", "8f", 0, 0.3076, 0.1006], ["N", "8g", 0.1135, 0.5509, 0.25], ["N", "16h", 0.1784, 0.156, 0.6024]], "relaxed_in": "r²SCAN", "before_relaxation": {"source": "a guess, made by putting other elements into another crystal's structure, and relaxing or resizing it with learned potentials", "space_group": "Cmcm", "cell": {"a": 11.932, "b": 6.875, "c": 9.627}, "sites": [["Ce", "4a", 0, 0, 0], ["Ce", "8e", 0.3282, 0, 0], ["P", "4c", 0, 0.4131, 0.25], ["P", "8g", 0.1251, 0.7897, 0.25], ["N", "4c", 0, 0.8905, 0.25], ["N", "8f", 0, 0.3073, 0.1011], ["N", "8g", 0.1134, 0.551, 0.25], ["N", "16h", 0.1786, 0.1558, 0.6028]]}}, "values": {"formation_energy_eV_per_atom": -1.296, "energy_above_hull_meV_per_atom": 0, "cohesive_energy_eV_per_atom": 5.64, "band_gap_eV": 1.32, "gap_is_direct": true, "least_direct_gap_eV": 1.32, "density_g_per_cm3": 5.37, "volume_Å3_per_atom": 13.18, "magnetic_order": "none", "dimensions_of_bonding": 3, "is_polar": false, "nearest_neighbours_Å": {"P–N": 1.6, "Ce–N": 2.3}, "neighbours": {"Ce1 and Ce2": "8 N at 2.30 to 2.63 Å", "P1 and P2": "4 N at 1.60 to 1.65 Å", "N1 and N3": "2 P at 1.65 Å (130° apart) and 2 Ce at 2.52 to 2.53 Å", "N2": "1 P at 1.61 Å and 3 Ce (1 at 2.33 and 2 at 2.63 Å)", "N4": "1 P at 1.60 Å and 3 Ce (1 at 2.30, 1 at 2.56 and 1 at 2.58 Å)"}, "shortest_distances_of_other_pairs_Å": {"Ce–Ce": 3.91}, "lowest_mixture_of_other_formulas": [{"formula": "Ce2P3N7", "space_group": "C2/c", "share_of_atoms": 0.6, "formation_energy_eV_per_atom": -1.231, "structure_is_from": "OQMD"}, {"formula": "Ce2PN4", "space_group": "Pnma", "share_of_atoms": 0.35, "formation_energy_eV_per_atom": -1.49, "structure_is_by_analogy": true}, {"formula": "N2", "space_group": "Pa-3", "share_of_atoms": 0.05, "formation_energy_eV_per_atom": -0.016, "structure_is_from": "the Materials Project"}], "energy_above_that_mixture_meV_per_atom": -36}, "notes_on_the_results": {"notes": ["Through its 8 N, each Ce shares edges with 6 Ce and 4 P, and corners with 2 Ce and 2 P. Through its 4 N, each P shares edges with 4 Ce, and corners with 2 Ce and 2 P (P–N–P 130°).", "The relaxed crystal is itself among the listed phases, one built by analogy with a form of NpPN₃.", "No moments survive from a start with parallel spins.", "The band gap is direct, at Γ."]}, "run_times": {"relaxation_and_ground_state": ["The learned potential PET-MAD, first guess at the structure, which DFT may not use (30 atoms): 23 s on 4 vCPUs (AMD EPYC).", "r²SCAN single point (30 atoms, 24 k-points, spin-polarised): 29 s on 4 vCPUs (Intel Xeon).", "r²SCAN single point (30 atoms, 96 k-points): 18 s on 16 vCPUs (Intel Xeon).", "r²SCAN relaxation (30 atoms, 24 k-points, 5 steps): 12 s on 16 vCPUs (Intel Xeon).", "r²SCAN single point with band energies (30 atoms, 24 k-points, bands at 44 k-points): 25 s on 16 vCPUs (Intel Xeon).", "r²SCAN single point with band energies (30 atoms, 24 k-points, bands at 4 k-points): 26 s on 4 vCPUs (Intel Xeon).", "Together these used 20 vCPU-minutes."]}}